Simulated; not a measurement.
{"formula": "Sc5AgIn4", "space_group": "P4/mmm", "property": "a calculation that gave no result", "of": {"calculation": "magnetocrystalline anisotropy", "settings": {"functional": "r2SCAN", "self-consistent": false}}, "method": {"name": "magnetocrystalline anisotropy, for the crystal as relaxed in r²SCAN", "program": "dft"}, "notes": ["The remaining notes are on the crystal's structure and ground state.", "r²SCAN can give a metal moments that are too large, or that the real one lacks, and can choose the wrong order."], "caution": "The crystal's structure or ground state is in some doubt; see the notes after the results.", "structure": {"cell": {"a": 3.283, "c": 20.307}, "sites": [["Sc", "1a", 0, 0, 0], ["Sc", "2g", 0, 0, 0.2069], ["Sc", "2g", 0, 0, 0.4113], ["Ag", "1d", 0.5, 0.5, 0.5], ["In", "2h", 0.5, 0.5, 0.1037], ["In", "2h", 0.5, 0.5, 0.3104]], "relaxed_in": "r²SCAN", "starting_structure": "a calculated one from the Alexandria database"}, "ground_state": {"method": "r²SCAN", "program": "dft", "energy_above_hull_meV_per_atom": 17, "magnetic_order": "ferrimagnetic", "kind_of_order_is_decided_in_this_method": false}, "notes_on_the_results": {"notes": ["The anisotropy is not settled, since the spins' response to spin–orbit coupling could not be solved.", "The remaining notes are on the crystal's structure and ground state.", "The magnetic order is undecided, since the lowest states are too close to rank with confidence."]}, "run_times": {"this_calculation": ["r²SCAN single point with force-theorem magnetic anisotropy, stopped by an error (10 atoms, 196 k-points, spin-polarised): 34 s on 16 vCPUs (AMD EPYC)."]}}